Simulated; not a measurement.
{"material": "amorphous SiO₂/largely crystalline HfO₂ with an oxide layer of 75% Al and 25% P", "family": "dipole layers between amorphous silica and largely crystalline hafnia", "design": {"dopant": "Al", "codopant": "P", "share": 25}, "added_cations_1e14_per_cm2": {"Al": 5.44, "P": 1.81}, "method": "Learned potentials made this structure. NEP89 quenched the two films, and PET-MAD relaxed them, and then, with every mass set to 25 u, melted the middle of the stack at 5000 K, held it at 3200 K for 4.5 ps, cooled it to 1400 K in 9 ps and then to 100 K, and relaxed it. r²SCAN at 500 eV (PAW, Γ point, dipole correction) then relaxed it for up to 12 steps, towards 0.12 eV/Å. Atoms tagged 0 stayed where the potentials put them, and those tagged 2 moved as one body. The undoped stacks' and crystalline oxides' values were calculated beforehand in the DFT code, with the same PAW files. A threshold shift is the vacuum step of a blank, which is the same stack with a layer of HfO₂, less this stack's. In trials with P alone, no chain of bonds joined the silica to the hafnia in 3 of 16 cells. The shift of such a cell is that of two separate faces with the oxide between them, and not of a bonded gate stack.", "check_against_measurements": "This method missed its check: for six elements, differences between mean shifts were 0.32 V off, where 0.25 was allowed and predicting no change gives 0.44. That supports a large change's direction, and not its size. The other quantities are unchecked. Measured with Al alone, in other stacks: +40 mV for each 10¹⁴/cm² (Suarez-Segovia et al., IEEE Electron Device Letters), and +0.12 V for 0.56 nm of its oxide (Zheng et al., IEEE Transactions on Electron Devices, 2022). No measured shift was compared for P.", "limits": "There is no silicon channel, gate metal or fixed charge, and the layer was put at the interface by hand. The potentials have no explicit long-range electrostatics. PET-MAD's energies favour large dipoles more than r²SCAN's do, so it probably exaggerates differences between layers. The slab's free faces can set its gap. The melt's height is fixed by an assumed volume for each oxide, which the added thickness mostly repeats.", "note": "This is one small glass. Its step scatters from glass to glass by 0.6 to 1.2 V, depending on the layer, so only the mean of many is a prediction. A state's shares are as the DFT code divides it among the atoms, and another division would give other shares.", "zero_of_the_shifts": "The blank only adds HfO₂ to HfO₂, which should shift nothing, yet its vacuum step lies 0.26 ± 0.05 V from that of the stack with no layer, for an unknown cause. So the zero of these shifts is unsure by about that much, and those from the blank were mostly more negative than the measured ones.", "threshold_shift_of_all_cells_V": {"mean": 0.041, "standard_error": 0.094, "cells": 127, "mean_from_the_stack_with_no_layer": 0.302}, "r2SCAN": {"vacuum_step_hafnia_less_silica_eV": -1.324, "slab_gap_eV": 4.307, "highest_filled_state_shares": {"O": 0.95, "Si": 0.0, "Hf": 0.05, "Al": 0.0, "P": 0.0}, "lowest_empty_state_shares": {"O": 0.38, "Si": 0.0, "Hf": 0.62, "Al": 0.0, "P": 0.0}, "threshold_shift_V": -0.675, "largest_force_left_eV_per_angstrom": 0.077, "dopants": {"Al": {"effective_coordination_number": 4.0, "oxygen_bond_angstrom": 1.764, "share_of_its_oxygens_on_Si": 0.44, "share_of_its_oxygens_on_Hf": 0.28}, "P": {"effective_coordination_number": 3.95, "oxygen_bond_angstrom": 1.53, "share_of_its_oxygens_on_Si": 0.12, "share_of_its_oxygens_on_Hf": 0.38}}, "Si_O_Si_bridges": 43, "oxygens_on_one_Si": 10, "O_O_bonds": 0}, "HSE06_on_that_structure": {"vacuum_step_hafnia_less_silica_eV": -1.449, "slab_gap_eV": 5.409}, "structure_from_the_learned_potentials": {"cell_angstrom": [10.5, 10.5, 29.0], "elements": "O O O O Si O O Si O O O Si O O Si O O Si O O O O O O O O O O Si O Si O Si O O Si O Si O O O O Si O Si O O Si O O Si Si Si O O Si O O O O O Si Si O Si Si O Si Si Si O O O O O O O O O O O Hf Hf O Hf Hf O O O O O O O O O O O O O Hf O Hf O Hf O O O Hf O O O O Hf O O O O O Hf O Hf O Hf Hf Hf Hf Hf Hf Hf Hf O O O Hf Hf O O Hf O O O Hf O Hf Al Al P O O O O O P O Al O Al O Al O O O Al O O O", "tags": "1011110101001111001100110100100110001000100101010101011100000001010010011121111122212121112221212222221212111222111122121121111121221222222211121111111111111111111111", "positions_angstrom": [[1.108, 1.992, 9.809], [8.316, 8.392, 5.444], [6.253, 4.318, 11.08], [2.954, 8.394, 11.19], [4.354, 2.428, 13.94], [8.908, 7.596, 12.081], [6.318, 6.711, 5.266], [5.809, 2.793, 11.266], [1.421, 1.264, 5.519], [6.859, 0.152, 10.23], [6.534, 1.057, 5.944], [5.37, 5.598, 5.957], [4.348, 10.418, 10.653], [4.41, 5.532, 9.778], [10.481, 7.115, 12.058], [0.513, 2.793, 12.127], [9.181, 1.003, 5.586], [1.27, 0.757, 8.816], [8.321, 10.286, 12.603], [9.305, 1.225, 10.735], [0.269, 9.429, 5.72], [5.67, 9.144, 5.752], [10.361, 5.52, 12.153], [2.867, 7.436, 8.83], [2.613, 5.385, 7.56], [6.543, 6.907, 10.811], [7.86, 4.992, 8.122], [8.038, 2.604, 7.302], [5.447, 5.729, 11.03], [3.978, 0.631, 5.72], [2.709, 4.539, 6.176], [8.961, 6.206, 9.94], [3.368, 9.808, 11.82], [3.137, 3.019, 6.473], [5.168, 0.045, 8.018], [8.206, 8.943, 8.344], [1.411, 9.734, 9.424], [0.126, 0.5, 6.103], [1.202, 4.577, 5.584], [2.591, 0.856, 7.889], [4.606, 2.614, 12.355], [9.595, 8.329, 7.766], [6.825, 8.054, 6.027], [3.943, 9.482, 13.275], [2.78, 1.459, 6.388], [5.358, 2.155, 9.827], [8.992, 4.563, 5.782], [8.1, 7.314, 10.715], [10.44, 6.802, 5.792], [7.102, 2.043, 11.914], [10.389, 5.257, 6.265], [1.963, 8.254, 9.925], [3.793, 6.082, 8.401], [0.691, 7.701, 13.402], [9.566, 3.703, 9.949], [7.875, 0.748, 11.338], [3.939, 5.173, 5.288], [8.042, 10.459, 7.779], [7.034, 8.044, 7.656], [0.086, 0.824, 7.715], [4.993, 6.322, 7.358], [9.786, 8.22, 6.15], [7.77, 4.099, 6.772], [8.245, 8.712, 9.912], [9.235, 4.966, 8.991], [5.385, 0.526, 9.593], [6.305, 4.276, 6.114], [5.329, 0.082, 6.395], [10.316, 2.477, 10.635], [7.97, 1.132, 6.667], [10.423, 5.112, 7.899], [0.695, 7.507, 10.636], [1.916, 10.428, 19.433], [9.68, 3.491, 20.141], [5.692, 7.127, 23.68], [10.007, 7.046, 19.849], [4.418, 3.76, 20.105], [6.754, 3.857, 19.217], [2.338, 8.63, 15.769], [1.472, 6.252, 15.763], [8.455, 1.876, 21.918], [1.735, 8.873, 23.307], [4.321, 0.124, 22.207], [3.926, 6.76, 15.039], [9.569, 3.626, 22.207], [5.701, 5.539, 19.577], [5.733, 5.37, 21.724], [1.737, 3.433, 19.61], [7.413, 1.366, 19.145], [4.588, 0.215, 20.083], [8.134, 7.122, 23.733], [2.882, 0.124, 23.731], [3.206, 5.374, 21.919], [2.662, 2.035, 14.061], [0.442, 7.126, 23.679], [9.89, 0.063, 20.044], [5.692, 3.623, 23.682], [0.485, 8.872, 21.722], [2.883, 3.623, 23.735], [1.734, 5.373, 23.307], [8.134, 0.123, 23.731], [6.987, 8.872, 23.308], [2.124, 3.666, 16.578], [1.735, 1.871, 23.307], [2.238, 8.036, 18.599], [0.483, 5.374, 21.72], [0.389, 3.786, 14.714], [0.37, 8.001, 15.316], [4.423, 7.201, 20.128], [3.206, 1.875, 21.918], [8.457, 8.873, 21.918], [8.454, 5.375, 21.917], [8.7, 7.088, 17.841], [4.373, 2.227, 18.002], [1.54, 5.55, 18.117], [10.13, 8.55, 17.629], [8.134, 3.625, 23.734], [5.733, 1.866, 21.725], [2.914, 6.866, 17.03], [0.482, 1.865, 21.723], [3.245, 3.767, 18.306], [10.275, 2.174, 17.962], [6.986, 1.872, 23.309], [3.798, 9.004, 19.478], [0.456, 8.952, 19.426], [0.321, 5.076, 19.66], [0.689, 1.627, 19.604], [8.358, 2.87, 18.35], [4.32, 3.625, 22.211], [5.622, 1.987, 19.556], [2.883, 7.123, 23.732], [5.734, 8.871, 21.724], [7.487, 2.744, 16.626], [9.571, 0.124, 22.205], [6.986, 5.373, 23.309], [3.206, 8.874, 21.917], [0.442, 3.626, 23.676], [4.321, 7.126, 22.208], [5.693, 0.125, 23.68], [0.442, 0.124, 23.679], [8.091, 0.876, 14.8], [0.269, 4.83, 16.478], [4.82, 8.68, 17.752], [9.571, 7.124, 22.205], [1.326, 1.354, 13.013], [3.833, 8.535, 14.702], [9.031, 0.033, 13.996], [4.184, 3.909, 14.665], [2.279, 4.783, 13.457], [6.322, 0.093, 16.967], [4.704, 5.957, 12.412], [10.381, 0.739, 13.768], [5.996, 9.12, 16.767], [5.368, 1.552, 14.745], [3.866, 5.505, 13.812], [9.423, 5.0, 18.052], [6.747, 1.412, 15.814], [9.327, 9.227, 14.709], [0.632, 4.359, 13.046], [7.225, 8.246, 16.983], [2.116, 0.31, 11.962], [5.409, 8.932, 15.386], [2.29, 3.607, 14.866], [7.232, 6.595, 19.072], [4.267, 5.536, 17.933], [9.54, 6.505, 16.003]]}, "structure_after_r2SCAN": {"cell_angstrom": [10.5, 10.5, 29.0], "elements": "O O O O Si O O Si O O O Si O O Si O O Si O O O O O O O O O O Si O Si O Si O O Si O Si O O O O Si O Si O O Si O O Si Si Si O O Si O O O O O Si Si O Si Si O Si Si Si O O O O O O O O O O O Hf Hf O Hf Hf O O O O O O O O O O O O O Hf O Hf O Hf O O O Hf O O O O Hf O O O O O Hf O Hf O Hf Hf Hf Hf Hf Hf Hf Hf O O O Hf Hf O O Hf O O O Hf O Hf Al Al P O O O O O P O Al O Al O Al O O O Al O O O", "tags": "1011110101001111001100110100100110001000100101010101011100000001010010011121111122212121112221212222221212111222111122121121111121221222222211121111111111111111111111", "positions_angstrom": [[1.127, 2.029, 9.771], [8.316, 8.392, 5.444], [6.277, 4.372, 11.037], [2.949, 8.442, 11.185], [4.373, 2.537, 13.881], [8.883, 7.626, 12.067], [6.318, 6.711, 5.266], [5.828, 2.85, 11.215], [1.421, 1.264, 5.519], [6.879, 0.195, 10.214], [6.534, 1.057, 5.944], [5.37, 5.598, 5.957], [4.368, 10.448, 10.619], [4.393, 5.538, 9.782], [10.465, 7.185, 12.044], [0.546, 2.846, 12.095], [9.181, 1.003, 5.586], [1.27, 0.757, 8.816], [8.317, 10.358, 12.592], [9.34, 1.244, 10.722], [0.269, 9.429, 5.72], [5.67, 9.144, 5.752], [10.36, 5.591, 12.158], [2.874, 7.443, 8.833], [2.613, 5.385, 7.56], [6.53, 6.954, 10.763], [7.86, 4.992, 8.122], [8.038, 2.604, 7.302], [5.453, 5.77, 11.007], [3.978, 0.631, 5.72], [2.709, 4.539, 6.176], [8.955, 6.218, 9.93], [3.375, 9.871, 11.779], [3.137, 3.019, 6.473], [5.168, 0.045, 8.018], [8.206, 8.943, 8.344], [1.408, 9.744, 9.423], [0.126, 0.5, 6.103], [1.202, 4.577, 5.584], [2.591, 0.856, 7.889], [4.612, 2.701, 12.292], [9.595, 8.329, 7.766], [6.825, 8.054, 6.027], [3.949, 9.579, 13.236], [2.78, 1.459, 6.388], [5.375, 2.19, 9.786], [8.992, 4.563, 5.782], [8.094, 7.333, 10.696], [10.44, 6.802, 5.792], [7.13, 2.118, 11.86], [10.389, 5.257, 6.265], [1.966, 8.269, 9.918], [3.793, 6.082, 8.401], [0.662, 7.839, 13.357], [9.563, 3.715, 9.954], [7.892, 0.804, 11.314], [3.939, 5.173, 5.288], [8.042, 10.459, 7.779], [7.034, 8.044, 7.656], [0.086, 0.824, 7.715], [4.993, 6.322, 7.358], [9.786, 8.22, 6.15], [7.77, 4.099, 6.772], [8.249, 8.736, 9.909], [9.235, 4.966, 8.991], [5.406, 0.559, 9.573], [6.305, 4.276, 6.114], [5.329, 0.082, 6.395], [10.344, 2.499, 10.615], [7.97, 1.132, 6.667], [10.423, 5.112, 7.899], [0.691, 7.537, 10.621], [1.877, 10.682, 19.312], [9.638, 3.711, 20.058], [5.659, 7.368, 23.596], [9.975, 7.282, 19.76], [4.387, 3.989, 20.03], [6.723, 4.076, 19.141], [2.332, 8.77, 15.716], [1.443, 6.397, 15.691], [8.422, 2.116, 21.834], [1.702, 9.113, 23.223], [4.288, 0.364, 22.123], [3.905, 6.877, 14.998], [9.536, 3.866, 22.123], [5.671, 5.773, 19.496], [5.7, 5.611, 21.64], [1.703, 3.655, 19.553], [7.387, 1.588, 19.038], [4.55, 0.46, 20.007], [8.101, 7.362, 23.649], [2.85, 0.364, 23.647], [3.173, 5.614, 21.835], [2.69, 2.126, 14.028], [0.409, 7.366, 23.595], [9.862, 0.292, 19.946], [5.659, 3.864, 23.598], [0.452, 9.112, 21.638], [2.85, 3.864, 23.65], [1.701, 5.614, 23.222], [8.101, 0.363, 23.647], [6.954, 9.113, 23.224], [2.13, 3.865, 16.53], [1.702, 2.112, 23.223], [2.234, 8.255, 18.536], [0.45, 5.614, 21.636], [0.403, 3.877, 14.673], [0.352, 8.152, 15.274], [4.403, 7.427, 20.046], [3.173, 2.115, 21.834], [8.424, 9.113, 21.834], [8.421, 5.615, 21.833], [8.699, 7.282, 17.768], [4.358, 2.444, 17.926], [1.51, 5.755, 18.05], [10.142, 8.742, 17.527], [8.1, 3.865, 23.65], [5.7, 2.106, 21.641], [2.857, 7.027, 16.984], [0.449, 2.105, 21.639], [3.234, 3.969, 18.26], [10.253, 2.447, 17.86], [6.952, 2.112, 23.225], [3.795, 9.238, 19.397], [0.44, 9.183, 19.327], [0.286, 5.287, 19.585], [0.641, 1.86, 19.51], [8.311, 3.108, 18.25], [4.287, 3.865, 22.127], [5.605, 2.208, 19.487], [2.85, 7.364, 23.648], [5.701, 9.112, 21.64], [7.476, 2.986, 16.508], [9.538, 0.365, 22.121], [6.953, 5.614, 23.225], [3.173, 9.114, 21.833], [0.41, 3.866, 23.592], [4.288, 7.366, 22.124], [5.66, 0.365, 23.596], [0.409, 0.364, 23.595], [8.185, 1.099, 14.723], [0.244, 4.974, 16.409], [4.884, 8.95, 17.73], [9.538, 7.365, 22.121], [1.373, 1.422, 12.978], [3.828, 8.648, 14.664], [9.053, 0.146, 13.958], [4.198, 4.008, 14.617], [2.29, 4.872, 13.412], [6.404, 0.283, 16.84], [4.732, 6.016, 12.395], [10.442, 0.758, 13.7], [6.023, 9.322, 16.693], [5.424, 1.678, 14.654], [3.866, 5.608, 13.784], [9.399, 5.202, 17.985], [6.812, 1.608, 15.71], [9.269, 9.351, 14.71], [0.652, 4.421, 13.005], [7.242, 8.433, 16.897], [2.148, 0.403, 11.896], [5.388, 9.077, 15.345], [2.301, 3.707, 14.833], [7.213, 6.799, 18.984], [4.246, 5.738, 17.866], [9.525, 6.664, 15.937]]}, "run_times": ["melt and quench of 2 cells with the learned potential PET-MAD, 64 runs (166 atoms): 2,057 to 5,194 s each on 4 vCPUs (AMD EPYC, Intel Xeon).", "r²SCAN relaxation, 127 runs (166 atoms): 99 to 726 s each on 16 vCPUs (AMD EPYC, Intel Xeon).", "HSE06 single point, 4 runs (166 atoms): 439 to 823 s each on 16 vCPUs (AMD EPYC, Intel Xeon)."]}